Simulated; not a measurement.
{"formula": "Rb2CaCd2O4", "space_group": "C2/m", "property": "refractive index and optical absorption", "method": {"name": "r²SCAN by independent particles, moved to HSE06's gap, without excitons, local fields, phonons or spin–orbit coupling", "program": "dft", "known_error": "In our tests on 54 crystals with direct gaps over 1.2 eV, it missed the refractive index measured below the gap by 3% on average, while Abbe numbers were about a quarter too high, and absorption near the edge was often only half the measured."}, "notes": ["The onsets share the error of HSE06's gap. In our tests on 31 oxides and halides of Zn, Cd, Ga, In, Ge, Sn or Sb, HSE06's gap was nearly always narrower than the measured one, by 0.55 eV on average.", "The remaining notes are on the crystal's structure and ground state.", "The gap of an oxide of Zn, Cd, In or tetravalent Sn in r²SCAN is often half the real one."], "values": {"refractive_index_at_long_wavelengths": 1.88, "electronic_permittivity": 3.52, "refractive_index_at_589_nm": 1.96, "refractive_index_at_589_nm_by_polarisation": {"at 19° from a": 1.87, "along b": 1.88, "at 59° from c": 2.11}, "birefringence_at_long_wavelengths": 0.203, "birefringence_at_589_nm": 0.237, "abbe_number": null, "onset_of_direct_absorption_at_1_per_μm_eV": 2.68, "onset_above_band_gap_eV": 0.14, "onset_of_direct_absorption_at_10_per_μm_eV": 3.7, "direct_absorption_at_589_nm_per_μm": 0, "efficiency_of_an_ideal_solar_cell_0.5_μm_thick_by_direct_absorption_percent": 8.6}, "structure": {"cell": {"a": 13.093, "b": 3.683, "c": 9.131, "beta": 129.7}, "sites": [["Rb", "4i", 0.1753, 0, 0.7829], ["Ca", "2a", 0, 0, 0], ["Cd", "4i", 0.3706, 0, 0.6312], ["O", "4i", 0.2161, 0, 0.3262], ["O", "4i", 0.4389, 0, 0.1056]], "relaxed_in": "r²SCAN", "starting_structure": "a calculated one from the Alexandria database"}, "ground_state": {"method": "r²SCAN", "program": "dft", "energy_above_hull_meV_per_atom": 29, "magnetic_order": "none"}, "notes_on_the_results": {"notes": ["Every transition is moved up by 0.92 eV, which makes the least direct gap 2.60 eV, as in HSE06. The band gap in HSE06 is 2.54 eV, and without phonons nothing is absorbed between the two.", "The transition across r²SCAN's least direct gap, at Γ, is weak: its Kane energy 2|p|²/m is 0.51 eV, as a mean over polarisations. The first transition at that point whose mean Kane energy is 1 eV or more lies 0.96 eV higher.", "Some polarisation reaches 1 per μm at 2.61 eV, and at 3.08 eV all of them do, a spread of 0.48 eV. The first polarisation lies at 24° from a and the last at 57° from c, 83° apart.", "Up to 10 eV, the mean ε₂, smoothed by 0.1 eV, has peaks of 1.9 at 5.0 eV and 3.1 at 7.6 eV.", "The mean index rises by 0.0956 from 656 to 486 nm, for an Abbe number of 10.0, which doesn't count, since the crystal absorbs at or near those wavelengths.", "Sunlight (AM1.5G) offers 5.8 mA/cm² above the band gap of 2.54 eV, of which a film 500 nm thick on a mirror, with no reflection at its front, absorbs 4.2 by direct transitions. With only the radiative loss of a perfect absorber with that gap, a film's efficiency would be 8.6%."]}, "run_times": {"this_property": ["HSE06 single point with band energies (9 atoms, 72 k-points, bands at 5 k-points): 19 s on 16 vCPUs (Intel Xeon).", "r²SCAN single point with independent-particle optics (9 atoms, 120 k-points, 60-point k-mesh for the optics, 85 bands, k·p interpolation between the k-points): 42 s on 4 vCPUs (Intel Xeon).", "r²SCAN single point with independent-particle optics (9 atoms, 120 k-points, 1 k-point for the optics, 20 empty bands): 18 s on 4 vCPUs (Intel Xeon).", "Together these used 9.1 vCPU-minutes."]}}